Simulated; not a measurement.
{"formula": "Ni14RhPt", "space_group": "Amm2", "property": "plasma frequency and Fermi velocity", "method": {"name": "r²SCAN", "program": "The DFT code and BoltzTraP2 26.3.1", "known_error": "In our tests on 28 metals, its plasma frequencies missed the measured ones by 13% in the median and were mostly too high, most of all in the magnets Fe and FeSn, at 1.7 and 2.6 times the measured."}, "notes": ["BoltzTraP2 interpolated the bands from 10268 irreducible k-points. The sums over the Fermi surface are at 300 K, without spin–orbit coupling. The plasma frequency is Drude's, unscreened. All electrons are taken to have one mean free path λ, which isn't calculated. Correlations that make electrons heavier are left out.", "These are the figures of the magnetic order that is given, and can change much with that order.", "The remaining notes are on the crystal's structure and ground state.", "r²SCAN can give a metal moments that are too large, or that the real one lacks, and can choose the wrong order."], "values": {"plasma_frequency_eV": 5.23, "rms_fermi_velocity_1e5_m_per_s": 3.31, "resistivity_times_mean_free_path_1e-16_ohm_m2": 7.84, "lowest_plasma_frequency_eV": 4.54, "highest_plasma_frequency_eV": 5.82, "resistivity_times_mean_free_path_along_best_axis_1e-16_ohm_m2": 6.27, "resistivity_times_mean_free_path_along_worst_axis_1e-16_ohm_m2": 10.3, "spin_polarisation_of_current_percent": 41}, "structure": {"cell": {"a": 8.174, "b": 5.077, "c": 8.647}, "sites": [["Ni", "2a", 0, 0, -0.0004], ["Ni", "2a", 0, 0, 0.5], ["Ni", "4c", 0.244, 0, 0.1656], ["Ni", "4c", 0.2452, 0, 0.6666], ["Ni", "4d", 0, 0.2497, 0.7496], ["Ni", "4e", 0.5, 0.2494, 0.5864], ["Ni", "8f", 0.2419, 0.2484, 0.9194], ["Rh", "2b", 0.5, 0, 0.8378], ["Pt", "2b", 0.5, 0, 0.3374]], "relaxed_in": "r²SCAN", "starting_structure": "a calculated one from the Alexandria database"}, "ground_state": {"method": "r²SCAN", "program": "dft", "energy_above_hull_meV_per_atom": 37, "magnetic_order": "ferromagnetic"}, "notes_on_the_results": {"notes": ["The plasma frequency is 5.82 eV along b, 5.24 along c and 4.54 along a, with a root mean square of 5.23.", "The resistivity times λ is 6.27 × 10⁻¹⁶ Ω m² along b, 7.96 along c and 10.3 along a, with a harmonic mean of 7.84.", "The mean plasma frequency is 4.38 eV for the majority spin and 2.84 eV for the minority spin, which add in squares. In these sums the two spins have 0.17 and 0.90 states per eV and atom, with root-mean-square velocities of 7.05 and 1.96 × 10⁵ m/s. With one relaxation time, the current's spin polarisation is 41%, in favour of the majority spin."]}, "run_times": {"this_property": ["r²SCAN single point with band energies, 76 runs (16 atoms, 1,200 k-points, spin-polarised): from 80 s (bands at 160 k-points) to 7.0 min (bands at 251 k-points) on 16 vCPUs, summing to 4.4 h.", "BoltzTraP2, band interpolation and Boltzmann transport, 4 runs (16 atoms): from 22 s (34 bands, 207 irreducible k-points) to 29 s (34 bands, 1,379 irreducible k-points) on 4 vCPUs (AMD EPYC), summing to 98 s.", "BoltzTraP2, band interpolation and Boltzmann transport, 2 runs (16 atoms, 34 bands): 74 s (3,726 irreducible k-points) and 5.5 min (10,268 irreducible k-points) on 32 vCPUs (AMD EPYC).", "Together these used 75 vCPU-hours."]}}